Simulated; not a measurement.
{"formula": "La2AgAu", "space_group": "Pmc2_1", "property": "electric field gradients and quadrupole couplings", "method": {"name": "r²SCAN", "program": "dft", "known_error": "These runs use's own PAW data, which differ from the ground state's."}, "notes": ["The gradients are for atoms at rest. Vzz is the tensor's principal value of largest size. A coupling is the size of eQVzz/h, for the isotope's tabulated quadrupole moment Q (Stone, IAEA, INDC(NDS)-0833, 2021). A site's number counts its element's sites in the structure's order.", "Spin–orbit coupling is left out, which can move the gradients at and beside Au. In our tests it moved some heavy elements' by next to nothing, and Bi's in Bi₂Se₃ by over half."], "caution": "Some of these results are doubtful; see the notes after them.", "structure": {"cell": {"a": 4.916, "b": 5.941, "c": 7.693}, "sites": [["La", "2a", 0, 0.1011, 0], ["La", "2b", 0.5, 0.3801, 0.3697], ["Ag", "2a", 0, 0.3989, 0.6509], ["Au", "2b", 0.5, 0.1189, 0.7265]], "relaxed_in": "r²SCAN", "starting_structure": "a calculated one from the Open Quantum Materials Database"}, "values": {"sites": {"La1": {"Vzz_1e21_V_per_m2": 11.4, "asymmetry": 0.05, "isotope": "139La", "quadrupole_coupling_size_MHz": 56.7, "highest_NQR_line_MHz": 12.1}, "La2": {"Vzz_1e21_V_per_m2": 7.11, "asymmetry": 0.31, "isotope": "139La", "quadrupole_coupling_size_MHz": 35.4, "highest_NQR_line_MHz": 7.52}, "Ag": {"Vzz_1e21_V_per_m2": -6.56, "asymmetry": 0.6}, "Au": {"Vzz_1e21_V_per_m2": -18.6, "asymmetry": 0.57, "Vzz_axis": "along a", "isotope": "197Au", "quadrupole_coupling_size_MHz": 247, "highest_NQR_line_MHz": 130}}}, "ground_state": {"method": "r²SCAN", "program": "dft", "energy_above_hull_meV_per_atom": 0, "magnetic_order": "none"}, "notes_on_the_results": {"notes": ["By Löwdin's projections in the DFT code, Au's d orbitals hold 9.57 electrons, and dxy + dx²−y² − (dxz + dyz)/2 − dz² is 0.00, with z along the axis of Vzz. These counts move charge from anions to cations, so they compare only between sites with like neighbours, and to about 0.03 electron. A positive imbalance makes Vzz more positive, but uneven p orbitals, which aren't counted, often outweigh it.", "The gradient at Au is less sure than the known error says. Those of linear gold(I) were 11 to 38% too small, and those of square-planar gold(III) up to 1.9 mm/s off, most of all where the measured one is near zero.", "At La1, La2 and Ag, a coarser mesh of k-points may change the gradient by up to a quarter, or by 0.04 × 10²¹ V/m² where it is small."]}, "run_times": {"this_property": ["r²SCAN single point with electric field gradients (8 atoms, 1,760 k-points): 84 s on 16 vCPUs (Intel Xeon).", "r²SCAN single point with electric field gradients on a coarser k-mesh as a check (8 atoms, 840 k-points): 1.8 min on 4 vCPUs (Intel Xeon).", "r²SCAN single point (8 atoms, 400 k-points): 94 s on 4 vCPUs (AMD EPYC).", "Together these used 36 vCPU-minutes."]}}